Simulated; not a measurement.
{"material": "amorphous SiO₂/largely crystalline HfO₂ with an oxide layer of 75% Sr and 25% B", "family": "dipole layers between amorphous silica and largely crystalline hafnia", "design": {"dopant": "B", "codopant": "Sr", "share": 75}, "added_cations_1e14_per_cm2": {"B": 1.81, "Sr": 5.44}, "method": "Learned potentials made this structure. NEP89 quenched the two films, and PET-MAD relaxed them, and then, with every mass set to 25 u, melted the middle of the stack at 5000 K, held it at 3200 K for 4.5 ps, cooled it to 1400 K in 9 ps and then to 100 K, and relaxed it. r²SCAN at 500 eV (PAW, Γ point, dipole correction) then relaxed it for up to 12 steps, towards 0.12 eV/Å. Atoms tagged 0 stayed where the potentials put them, and those tagged 2 moved as one body. The undoped stacks' and crystalline oxides' values were calculated beforehand in the DFT code, with the same PAW files. A threshold shift is the vacuum step of a blank, which is the same stack with a layer of HfO₂, less this stack's.", "check_against_measurements": "This method missed its check: for six elements, differences between mean shifts were 0.32 V off, where 0.25 was allowed and predicting no change gives 0.44. That supports a large change's direction, and not its size. The other quantities are unchecked. No measured shift was compared for B. Measured with Sr alone, in other stacks: the most negative of five caps of unknown dose (Kirsch et al., Applied Physics Letters, 2008), whose shifts were 0.25 to 0.6 V in size (Sivasubramani et al., VLSI Symposium 2007).", "limits": "There is no silicon channel, gate metal or fixed charge, and the layer was put at the interface by hand. The potentials have no explicit long-range electrostatics. PET-MAD's energies favour large dipoles more than r²SCAN's do, so it probably exaggerates differences between layers. The slab's free faces can set its gap. The melt's height is fixed by an assumed volume for each oxide, which the added thickness mostly repeats.", "note": "This is one small glass. Its step scatters from glass to glass by 0.6 to 1.2 V, depending on the layer, so only the mean of many is a prediction. A state's shares are as the DFT code divides it among the atoms, and another division would give other shares.", "zero_of_the_shifts": "The blank only adds HfO₂ to HfO₂, which should shift nothing, yet its vacuum step lies 0.26 ± 0.05 V from that of the stack with no layer, for an unknown cause. So the zero of these shifts is unsure by about that much, and those from the blank were mostly more negative than the measured ones.", "threshold_shift_of_all_cells_V": {"mean": -0.932, "standard_error": 0.089, "cells": 127, "mean_from_the_stack_with_no_layer": -0.661}, "r2SCAN": {"vacuum_step_hafnia_less_silica_eV": -1.961, "slab_gap_eV": 2.716, "highest_filled_state_shares": {"O": 0.95, "Si": 0.04, "Hf": 0.0, "Sr": 0.01, "B": 0.0}, "lowest_empty_state_shares": {"O": 0.4, "Si": 0.0, "Hf": 0.59, "Sr": 0.01, "B": 0.0}, "threshold_shift_V": 0.353, "largest_force_left_eV_per_angstrom": 0.114, "dopants": {"B": {"effective_coordination_number": 2.96, "oxygen_bond_angstrom": 1.382, "share_of_its_oxygens_on_Si": 0.0, "share_of_its_oxygens_on_Hf": 0.83}, "Sr": {"effective_coordination_number": 5.09, "oxygen_bond_angstrom": 2.51, "share_of_its_oxygens_on_Si": 0.39, "share_of_its_oxygens_on_Hf": 0.61}}, "Si_O_Si_bridges": 45, "oxygens_on_one_Si": 6, "O_O_bonds": 0}, "structure_from_the_learned_potentials": {"cell_angstrom": [10.5, 10.5, 29.0], "elements": "O O O Si O Si O Si O O O Si Si O Si O Si O O Si O O O Si Si O O O Si Si O Si O Si O Si O Si O Si O O Si O Si O O O O Si O O O O O O O O O O Si O Si O Si O O O O O Si O Hf Hf O Hf O O O O O O Hf O Hf Hf O Hf O Hf O O O O O Hf Hf Hf O O Hf O Hf O O O O Hf Hf O O O Hf O O O Hf O O Hf O O O Hf O O O O O O Hf O Hf O O O Hf O O Hf O O Hf O O O O O Sr O B O Sr O B Sr Sr Sr O Sr O", "tags": "11101001101000111110100100000011100101010110010010110101001111001000111022211212212212111122111211121212112121212212112221222121211121221212122111111111111111111", "positions_angstrom": [[2.838, 5.628, 10.001], [3.043, 5.359, 14.753], [4.847, 0.339, 9.941], [3.048, 6.274, 8.534], [3.052, 4.362, 12.241], [3.704, 4.766, 6.069], [3.866, 1.414, 7.579], [3.295, 4.187, 10.599], [0.377, 8.661, 12.646], [5.513, 8.206, 5.454], [9.855, 6.74, 10.931], [8.765, 9.824, 6.387], [5.03, 0.634, 8.396], [2.208, 0.648, 5.63], [2.65, 0.15, 11.74], [4.865, 3.815, 10.303], [5.675, 7.411, 9.064], [6.409, 2.214, 11.447], [8.45, 1.475, 9.881], [8.962, 6.721, 6.578], [6.766, 7.531, 12.293], [8.94, 5.704, 7.858], [10.147, 10.12, 5.542], [1.815, 8.289, 13.282], [7.987, 1.631, 8.373], [7.657, 6.452, 5.607], [0.04, 3.918, 9.015], [5.44, 9.821, 7.504], [5.764, 9.775, 5.897], [8.961, 4.293, 8.654], [1.995, 8.361, 14.925], [5.489, 0.876, 11.313], [0.6, 1.325, 9.289], [3.611, 1.467, 5.979], [2.461, 5.691, 5.466], [7.085, 8.826, 11.34], [8.666, 0.412, 7.576], [6.461, 3.73, 10.771], [1.766, 6.825, 7.713], [1.048, 10.28, 9.231], [6.324, 6.992, 7.651], [5.659, 6.293, 10.27], [3.207, 5.675, 13.196], [6.371, 1.542, 8.446], [6.106, 6.777, 6.046], [8.642, 9.109, 11.501], [8.414, 3.063, 7.724], [5.112, 5.533, 5.643], [0.113, 9.238, 10.021], [1.471, 6.856, 6.104], [6.517, 8.585, 9.828], [2.415, 10.245, 10.183], [4.819, 0.511, 5.302], [2.133, 6.782, 12.779], [8.879, 8.308, 6.983], [4.728, 6.255, 12.948], [3.632, 4.993, 7.689], [3.628, 3.132, 5.656], [2.971, 9.293, 12.677], [7.688, 4.228, 9.826], [10.059, 8.24, 11.206], [6.374, 10.166, 11.945], [1.202, 9.896, 6.049], [1.726, 8.403, 5.569], [5.948, 6.218, 11.845], [1.096, 9.805, 7.653], [4.09, 7.516, 8.732], [7.354, 10.024, 5.57], [6.59, 4.748, 12.101], [2.298, 3.037, 10.121], [0.654, 2.79, 10.019], [10.402, 6.494, 5.836], [4.126, 9.421, 23.264], [9.382, 9.416, 23.276], [5.272, 0.668, 23.698], [2.626, 9.509, 19.461], [4.068, 8.717, 18.277], [0.346, 2.416, 21.879], [9.28, 7.951, 19.058], [5.598, 5.92, 21.879], [5.268, 4.171, 23.693], [7.383, 7.93, 16.312], [4.122, 5.918, 23.263], [8.128, 2.416, 21.693], [2.696, 3.99, 16.343], [1.463, 0.668, 22.161], [4.115, 3.88, 19.647], [8.236, 2.224, 19.459], [1.61, 4.187, 20.013], [8.321, 6.14, 19.55], [0.349, 9.418, 21.881], [8.123, 5.92, 21.692], [1.592, 0.693, 20.001], [8.168, 0.586, 17.739], [6.492, 2.539, 18.22], [1.458, 7.667, 22.157], [2.896, 7.864, 16.718], [2.711, 2.409, 19.583], [6.923, 7.589, 20.031], [2.832, 0.673, 23.637], [8.285, 9.61, 19.595], [0.025, 7.662, 23.691], [2.8, 5.808, 19.56], [5.268, 7.668, 23.694], [4.754, 7.409, 16.237], [6.823, 0.702, 20.077], [8.086, 0.668, 23.654], [5.665, 4.382, 18.535], [4.123, 2.418, 23.266], [4.682, 6.23, 19.01], [2.871, 5.914, 21.674], [2.356, 2.492, 17.678], [1.459, 4.166, 22.159], [2.877, 9.429, 21.676], [2.832, 2.632, 15.012], [5.603, 9.421, 21.884], [5.698, 0.708, 18.257], [4.711, 4.301, 16.776], [2.828, 4.169, 23.632], [9.38, 2.414, 23.276], [0.343, 5.915, 21.876], [7.026, 5.856, 17.932], [8.083, 7.669, 23.649], [6.714, 4.169, 22.175], [0.025, 4.165, 23.693], [7.311, 4.228, 19.989], [2.876, 2.416, 21.675], [3.995, 0.745, 19.237], [2.829, 7.67, 23.626], [9.645, 9.754, 15.904], [5.856, 7.6, 17.982], [2.278, 6.184, 17.548], [9.377, 5.914, 23.275], [5.608, 0.273, 16.268], [8.082, 4.167, 23.649], [8.132, 9.426, 21.693], [7.501, 9.899, 16.189], [0.029, 0.665, 23.696], [1.952, 7.629, 20.034], [6.718, 0.669, 22.178], [4.087, 0.995, 12.15], [5.602, 2.418, 21.885], [6.713, 7.669, 22.176], [1.63, 9.228, 17.695], [6.63, 9.393, 18.305], [1.527, 0.936, 12.499], [9.648, 3.097, 18.272], [10.292, 1.286, 14.779], [5.951, 5.751, 15.174], [8.142, 0.232, 14.428], [10.193, 4.249, 17.694], [9.777, 5.451, 18.248], [10.078, 7.52, 16.831], [9.456, 0.676, 19.86], [9.446, 0.277, 14.945], [3.775, 0.583, 14.602], [0.26, 1.018, 17.365], [9.124, 1.0, 11.984], [0.553, 4.204, 16.62], [1.001, 2.994, 13.511], [10.456, 2.932, 11.437]]}, "structure_after_r2SCAN": {"cell_angstrom": [10.5, 10.5, 29.0], "elements": "O O O Si O Si O Si O O O Si Si O Si O Si O O Si O O O Si Si O O O Si Si O Si O Si O Si O Si O Si O O Si O Si O O O O Si O O O O O O O O O O Si O Si O Si O O O O O Si O Hf Hf O Hf O O O O O O Hf O Hf Hf O Hf O Hf O O O O O Hf Hf Hf O O Hf O Hf O O O O Hf Hf O O O Hf O O O Hf O O Hf O O O Hf O O O O O O Hf O Hf O O O Hf O O Hf O O Hf O O O O O Sr O B O Sr O B Sr Sr Sr O Sr O", "tags": "11101001101000111110100100000011100101010110010010110101001111001000111022211212212212111122111211121212112121212212112221222121211121221212122111111111111111111", "positions_angstrom": [[2.854, 5.614, 9.998], [2.999, 5.412, 14.644], [4.87, 0.34, 9.946], [3.048, 6.274, 8.534], [3.072, 4.288, 12.185], [3.704, 4.766, 6.069], [3.866, 1.414, 7.579], [3.32, 4.154, 10.542], [0.343, 8.585, 12.565], [5.513, 8.206, 5.454], [9.837, 6.659, 10.833], [8.765, 9.824, 6.387], [5.03, 0.634, 8.396], [2.208, 0.648, 5.63], [2.678, 0.097, 11.644], [4.892, 3.804, 10.26], [5.668, 7.417, 9.042], [6.379, 2.207, 11.475], [8.428, 1.495, 9.887], [8.962, 6.721, 6.578], [6.755, 7.495, 12.26], [8.94, 5.704, 7.858], [10.147, 10.12, 5.542], [1.804, 8.201, 13.124], [7.987, 1.631, 8.373], [7.657, 6.452, 5.607], [0.04, 3.918, 9.015], [5.44, 9.821, 7.504], [5.764, 9.775, 5.897], [8.961, 4.293, 8.654], [2.029, 8.217, 14.757], [5.502, 0.851, 11.332], [0.586, 1.298, 9.351], [3.611, 1.467, 5.979], [2.461, 5.691, 5.466], [7.062, 8.807, 11.322], [8.666, 0.412, 7.576], [6.479, 3.693, 10.757], [1.766, 6.825, 7.713], [1.059, 10.261, 9.215], [6.324, 6.992, 7.651], [5.705, 6.253, 10.191], [3.187, 5.645, 13.071], [6.371, 1.542, 8.446], [6.106, 6.777, 6.046], [8.624, 9.02, 11.432], [8.414, 3.063, 7.724], [5.112, 5.533, 5.643], [0.107, 9.242, 10.02], [1.471, 6.856, 6.104], [6.47, 8.595, 9.824], [2.466, 10.184, 10.084], [4.819, 0.511, 5.302], [2.098, 6.709, 12.582], [8.879, 8.308, 6.983], [4.688, 6.248, 12.814], [3.632, 4.993, 7.689], [3.628, 3.132, 5.656], [2.958, 9.217, 12.553], [7.705, 4.224, 9.836], [10.027, 8.152, 11.12], [6.374, 10.133, 11.969], [1.202, 9.896, 6.049], [1.726, 8.403, 5.569], [5.938, 6.202, 11.76], [1.096, 9.805, 7.653], [4.09, 7.516, 8.732], [7.354, 10.024, 5.57], [6.582, 4.74, 12.093], [2.33, 3.016, 10.024], [0.684, 2.804, 10.003], [10.402, 6.494, 5.836], [4.403, 9.232, 22.955], [9.66, 9.227, 22.967], [5.55, 0.479, 23.389], [2.909, 9.298, 19.139], [4.302, 8.477, 17.933], [0.624, 2.227, 21.57], [9.496, 7.771, 18.686], [5.876, 5.731, 21.57], [5.546, 3.982, 23.384], [7.557, 7.761, 15.926], [4.399, 5.728, 22.954], [8.406, 2.227, 21.384], [2.904, 3.88, 16.114], [1.741, 0.479, 21.852], [4.383, 3.688, 19.328], [8.463, 2.038, 19.133], [1.887, 3.986, 19.715], [8.555, 5.957, 19.23], [0.627, 9.228, 21.572], [8.401, 5.73, 21.383], [1.868, 0.497, 19.687], [8.318, 0.427, 17.424], [6.729, 2.376, 17.908], [1.736, 7.478, 21.848], [3.105, 7.588, 16.407], [2.999, 2.208, 19.266], [7.194, 7.43, 19.731], [3.11, 0.484, 23.327], [8.482, 9.397, 19.274], [0.303, 7.473, 23.382], [3.085, 5.606, 19.283], [5.546, 7.479, 23.385], [4.957, 7.147, 15.915], [7.056, 0.51, 19.766], [8.364, 0.479, 23.345], [5.919, 4.216, 18.207], [4.4, 2.228, 22.956], [4.964, 6.044, 18.721], [3.149, 5.725, 21.365], [2.559, 2.303, 17.372], [1.737, 3.977, 21.849], [3.155, 9.24, 21.367], [3.078, 2.647, 14.695], [5.881, 9.232, 21.575], [5.979, 0.534, 17.908], [4.946, 4.166, 16.461], [3.106, 3.98, 23.323], [9.658, 2.224, 22.966], [0.621, 5.726, 21.566], [7.287, 5.683, 17.6], [8.361, 7.479, 23.34], [6.991, 3.979, 21.866], [0.303, 3.976, 23.384], [7.555, 4.051, 19.679], [3.153, 2.226, 21.366], [4.254, 0.548, 18.865], [3.107, 7.481, 23.317], [9.852, 9.519, 15.732], [6.085, 7.412, 17.604], [2.507, 5.942, 17.317], [9.655, 5.725, 22.966], [5.819, 0.114, 15.931], [8.36, 3.978, 23.34], [8.41, 9.236, 21.384], [7.718, 9.737, 15.824], [0.307, 0.476, 23.387], [2.23, 7.432, 19.746], [6.995, 0.48, 21.869], [4.081, 0.923, 12.147], [5.88, 2.229, 21.576], [6.99, 7.48, 21.867], [1.893, 9.008, 17.417], [6.85, 9.195, 17.962], [1.509, 0.874, 12.337], [9.885, 2.894, 17.952], [10.766, 1.033, 14.802], [6.213, 5.53, 14.82], [8.557, 0.189, 14.202], [10.403, 4.052, 17.372], [9.996, 5.245, 17.95], [10.28, 7.276, 16.465], [9.677, 0.471, 19.519], [9.818, 0.098, 14.818], [3.656, 0.447, 14.583], [0.504, 0.717, 17.282], [9.447, 0.811, 11.79], [0.723, 4.054, 16.266], [1.029, 2.964, 13.495], [10.511, 2.963, 11.431]]}, "run_times": ["melt and quench of 2 cells with the learned potential PET-MAD, 64 runs (161 atoms): 2,542 to 6,473 s each on 4 vCPUs (AMD EPYC, Intel Xeon).", "r²SCAN relaxation, 127 runs (161 atoms): 115 to 875 s each on 16 vCPUs (AMD EPYC, Intel Xeon).", "HSE06 single point, 4 runs (161 atoms): 391 to 465 s each on 16 vCPUs (AMD EPYC)."]}